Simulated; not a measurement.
{"formula": "YMgGa", "space_group": "P-62m", "property": "plasma frequency and Fermi velocity", "method": {"name": "r²SCAN", "program": "The DFT code and BoltzTraP2 26.3.1", "known_error": "In our tests on 28 metals, its plasma frequencies missed the measured ones by 13% in the median and were mostly too high, most of all in the magnets Fe and FeSn, at 1.7 and 2.6 times the measured."}, "notes": ["BoltzTraP2 interpolated the bands from 1365 irreducible k-points. The sums over the Fermi surface are at 300 K, without spin–orbit coupling. The plasma frequency is Drude's, unscreened. All electrons are taken to have one mean free path λ, which isn't calculated. Correlations that make electrons heavier are left out."], "structure": {"cell": {"a": 7.268, "c": 4.424}, "sites": [["Y", "3f", 0.4259, 0, 0], ["Mg", "3g", 0.7569, 0, 0.5], ["Ga", "1a", 0, 0, 0], ["Ga", "2d", "1/3", "2/3", 0.5]], "relaxed_in": "r²SCAN", "starting_structure": "a measured one from the Crystallography Open Database"}, "values": {"plasma_frequency_eV": 1.5, "rms_fermi_velocity_1e5_m_per_s": 4.41, "resistivity_times_mean_free_path_1e-16_ohm_m2": 103, "lowest_plasma_frequency_eV": 1.11, "highest_plasma_frequency_eV": 2.06, "resistivity_times_mean_free_path_along_best_axis_1e-16_ohm_m2": 57.3, "resistivity_times_mean_free_path_along_worst_axis_1e-16_ohm_m2": 172}, "ground_state": {"method": "r²SCAN", "program": "dft", "energy_above_hull_meV_per_atom": 0, "magnetic_order": "none"}, "notes_on_the_results": {"notes": ["The plasma frequency is 1.11 eV in the ab plane and 2.06 along c, with a root mean square of 1.50.", "The resistivity times λ is 172 × 10⁻¹⁶ Ω m² in the ab plane and 57.3 along c, with a harmonic mean of 103."]}, "run_times": {"this_property": ["r²SCAN single point with band energies, 2 runs (9 atoms, 324 k-points): 36 s (bands at 48 k-points) and 49 s (bands at 96 k-points) on 4 vCPUs (Intel Xeon).", "r²SCAN single point with band energies, 7 runs (9 atoms, 324 k-points): from 11 s (bands at 231 k-points) to 78 s (bands at 1,365 k-points) on 16 vCPUs, summing to 4.5 min.", "BoltzTraP2, band interpolation and Boltzmann transport, 5 runs (9 atoms, 6 bands): from 3 s (48 irreducible k-points) to 15 s (1,365 irreducible k-points) on 4 vCPUs (Intel Xeon), summing to 31 s.", "Together these used 79 vCPU-minutes."]}}